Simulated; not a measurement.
{"formula": "Cu2HgSiSe3S", "space_group": "Cm", "property": "point defect", "of": {"defect": "F on S's site"}, "method": {"name": "HSE06 supercell at one k-point, with the atoms held where r²SCAN left them after a search in PBEsol, and corrected for its size", "program": "VASP 6.6.1, with our DFT code for the band gap and the permittivities, and pydefect 0.10.1 for the correction", "known_error": "Twenty donors' levels were 0.13 eV from measured ones on average, but the eight deeper than 0.1 eV were 0.3 off and the worst 1.2."}, "notes": ["Only the nearest neighbours are listed, so longer bonds may be left out.", "A shallow level's depth isn't the hybrid's own, since the model takes its mass and permittivity from the study in r²SCAN.", "The remaining notes are on the crystal's structure and ground state.", "r²SCAN puts Cu's and Ag's filled d levels too high, so such a compound's gap is typically 0.6 to 1.1 eV too narrow, and can close."], "caution": "Some of these results are doubtful; see the notes after them.", "values": {"host_band_gap_eV": 1.08, "stable_charges": [1, 0], "transition_levels": [{"charges": "+1/0", "above_valence_band_eV": 1.08, "below_conduction_band_eV": 0.0, "kind": "shallow donor"}]}, "structure": {"cell": {"a": 8.026, "b": 8.051, "c": 6.669, "beta": 126.51}, "sites": [["Cu", "4b", 0, 0.2351, 0], ["Hg", "2a", 0.501, 0, 0.4883], ["Si", "2a", 1.0006, 0, 0.4774], ["Se", "2a", 0.6435, 0, 0.2122], ["Se", "4b", 0.1289, 0.2204, 0.7511], ["S", "2a", 0.0912, 0, 0.2314]], "relaxed_in": "r²SCAN", "starting_structure": "a calculated one from the Open Quantum Materials Database"}, "ground_state": {"method": "r²SCAN", "program": "our DFT code", "energy_above_hull_meV_per_atom": 11, "magnetic_order": "none"}, "notes_on_the_results": {"notes": ["Charges from +1 to −1 were calculated, in a supercell of 48 atoms whose images lie 10.5 Å apart. There, at one mean-value k-point, away from Γ, VASP relaxed twelve defect structures with PBEsol, and then, with r²SCAN, the best at each charge that the defect held. A relaxation stops, often at its first step in the second functional, once it is predicted to gain under 4 meV more in the first or 8 meV in the second, and that gain is counted. One that runs out of steps may have up to 50 meV left. The size correction (after Kumagai and Oba) uses a static permittivity of 11.7 to 16.2 by axis, from our DFT code's perturbation theory with r²SCAN. That functional gives this crystal a direct gap of only 0.37 eV, so the permittivity is a rough one, from a coarse k-mesh that avoids the points of high symmetry.", "VASP then ran HSE06 on three of the defect's structures and on the perfect cell, with the atoms held. Those are the states that were stable in r²SCAN or might become so, and the hybrid hasn't tested any other charge. The valence-band top is the perfect cell's highest level, moved by r²SCAN's step from its k-point to the true top, and the gap of 1.1 eV is HSE06's by our DFT code. These values leave out spin–orbit coupling, which narrows the ground state's gap by 0.02 eV.", "As the Fermi level rises through the gap, the defect's charge goes from +1 to 0. (+1/0) is shallow: no deeper state of its electron was found, and a hydrogen-like model with a calculated band mass of 0.13 free-electron masses binds it by under 0.01 eV. No negative state was found to be stable in the gap (though the crossing (+1/−1) lies only 0.27 eV inside the conduction band).", "Counting from the valence-band top, the study from r²SCAN's energies, in the same gap, has (+1/0) shallow, under 0.01 eV from the conduction-band bottom by a hydrogen-like model.", "At a charge of +1, it has 1 Si at 1.61 Å, where S had 1 Si at 2.15 Å, 2 Cu at 2.27 Å and 1 Hg at 2.65 Å (of which 2 Cu are now 3.42 to 3.50 Å away and 1 Hg is now 3.32 Å away), and lies 0.7 Å off the site, and 2 Cu atoms have moved 0.8 Å away from the defect's site."]}, "run_times": {"this_property": ["Our DFT code, r²SCAN single point (8 atoms, 60 k-points): 10 s on 4 vCPUs (AMD EPYC).", "Our DFT code, HSE06 single point with band energies (8 atoms, 100 k-points, bands at 3 k-points): 93 s on 16 vCPUs (AMD EPYC).", "Our DFT code, r²SCAN single point with band energies (8 atoms, 5×5×5 k-mesh, bands at 4 k-points): 16 s on 4 vCPUs (AMD EPYC).", "Our DFT code, r²SCAN DFPT permittivity and Born charges with their ground state (8 atoms, 60 k-points): 2.7 min on 16 vCPUs (AMD EPYC).", "Our DFT code, r²SCAN DFPT Γ-point phonons with their ground state (8 atoms, 60 k-points): 16 min on 16 vCPUs (AMD EPYC).", "pydefect, finite-size charge corrections, 13 runs: 2 to 3 s each on 4 vCPUs, summing to 32 s.", "Its runs, timed or not, include those on the perfect crystal, and the semilocal search for the defect's structures."]}}